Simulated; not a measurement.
{"formula": "CrN", "space_group": "I4/m", "property": "altermagnetism and spin splitting", "method": {"name": "r²SCAN", "program": "dft", "known_error": "Its classing of a given order agreed with a second analysis for all 137 antiferromagnets in our tests, so it is as sure as the calculated order and structure."}, "notes": ["In the calculated order, spins are opposed in all of the Cr–Cr pairs at 2.60 Å and in none at 2.96 Å. The real crystal's pattern can be another.", "The remaining notes are on the crystal's structure and ground state.", "r²SCAN can give a metal moments that are too large, or that the real one lacks, and can choose the wrong order."], "values": {"is_altermagnet": false, "largest_spin_moment_within_a_sphere_μB": 1.58, "best_other_order_less_best_altermagnet_meV_per_magnetic_atom": -164}, "measured": ["Measured on CrN (orthorhombic antiferromagnetic, Pnma): ordered moment 2.36 μB (for Cr, neutron diffraction).", "Measured on CrN (phase not stated): ordered moment 2.4 μB (for Cr, 77 K)."], "structure": {"cell": {"a": 7.721, "c": 3.2}, "sites": [["Cr", "8h", 0.1344, 0.3153, 0], ["N", "8h", 0.1023, 0.7364, 0]], "relaxed_in": "r²SCAN", "starting_structure": "a calculated one from the Alexandria database"}, "ground_state": {"method": "r²SCAN", "program": "dft", "energy_above_hull_meV_per_atom": 384, "magnetic_order": "antiferromagnetic"}, "notes_on_the_results": {"notes": ["It isn't an altermagnet, since a translation takes one spin's atoms to the other's, which makes the two spins' bands the same at every k-point. Of the orders that were searched, the best altermagnet lies 164 meV per Cr higher. That compares the best order of each sort on the structure and k-points of the search's rougher runs, and so leaves out what each gains by relaxing.", "The remaining notes are on the crystal's structure and ground state.", "The crystal lies 384 meV per atom above another structure of this formula, a measured one (COD 9016422) in space group Fm-3m."]}}